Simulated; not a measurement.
{"formula": "Sr7GeN6", "space_group": "Pbcn", "property": "point defect", "of": {"defect": "La on Sr's site", "site": ["Sr", "8d", 0.205, 0.3914, 0.1228]}, "method": {"name": "r²SCAN supercell at one k-point, searched from several starting structures in PBEsol, corrected for its size, and set against HSE06's band edges", "program": "VASP 6.6.1, with our DFT code for the band edges and the permittivity, and pydefect 0.10.1 for the correction"}, "notes": ["Aligned by the mean electrostatic potential, HSE06's valence-band top lies 0.53 eV below r²SCAN's, and its conduction-band bottom 0.03 eV below r²SCAN's, whose gap is 1.65 eV with the supercell's settings. Unless it is said below, a deep level stays put while those edges move, so its depth changes by that edge's shift.", "Only the nearest neighbours are listed, so longer bonds may be left out.", "The remaining notes are on the crystal's structure and ground state.", "The gap in r²SCAN is typically 20 to 30% too narrow, by our tests."], "caution": "Some of these results are doubtful; see the notes after them.", "structure": {"cell": {"a": 11.555, "b": 6.565, "c": 13.832}, "sites": [["Sr", "4c", 0, 0.0624, 0.25], ["Sr", "8d", 0.0383, 0.2367, 0.5211], ["Sr", "8d", 0.205, 0.3914, 0.1228], ["Sr", "8d", 0.2253, 0.3555, 0.8741], ["Ge", "4c", 0, 0.5725, 0.25], ["N", "8d", 0.0448, 0.4043, 0.3559], ["N", "8d", 0.1264, 0.2572, 0.7091], ["N", "8d", 0.1661, 0.0945, 0.9975]], "relaxed_in": "r²SCAN", "starting_structure": "a measured one from the Crystallography Open Database"}, "values": {"host_band_gap_eV": 2.15, "stable_charges": [1, 0], "transition_levels": [{"charges": "+1/0", "above_valence_band_eV": 2.14, "below_conduction_band_eV": 0.01, "kind": "shallow donor"}], "formation_energy_with_fermi_level_at_valence_band_top_eV": {"+1": -1.34, "0": 0.8}, "formation_energy_with_fermi_level_in_mid_gap_eV": -0.27, "growth_for_these_energies": {"chemical_potentials_from_elements_at_0_K_eV": {"La": -2.09, "Sr": -0.54}, "in_equilibrium_with": ["solid Sr₂N from the Materials Project", "solid LaN from our own calculations", "solid Sr₃GeN₃ from OQMD"]}}, "ground_state": {"method": "r²SCAN", "program": "our DFT code", "energy_above_hull_meV_per_atom": 0, "magnetic_order": "none"}, "notes_on_the_results": {"notes": ["Charges from +1 to −1 were calculated, in a supercell of 112 atoms whose images lie 13.1 Å apart. There, at one mean-value k-point, away from Γ, VASP relaxed twelve defect structures with PBEsol, and then, with r²SCAN, the best at each charge that the defect held. A relaxation stops, often at its first step in the second functional, once it is predicted to gain under 4 meV more in the first or 8 meV in the second, and that gain is counted. One that runs out of steps may have up to 50 meV left. The size correction (after Kumagai and Oba) uses a static permittivity of 17 to 20 by axis. Of three sites it is on the one that is lowest at a charge of +1, by 0.01 and 0.49 eV in PBEsol. Its other charges were started only there, and on another site its levels may differ. Of the four sites that Sr has, only three were calculated.", "The level (+1/0) is shallow: no deeper state of its electron was found by a search that began in PBEsol, and a hydrogen-like model with a calculated band mass of 0.31 free-electron masses binds it by roughly 0.012 eV.", "At a charge of +1, it has 5 N at 2.40 to 2.90 Å, where Sr had 5 N at 2.48 to 2.90 Å.", "By these energies the crystal can't form from N₂ at 1000 K and 1 bar (−1.03 eV for N), so the growth that needs the least of that gas is taken, whether or not it is the best.", "Where La has a partly filled d or f shell, its levels are less sure, since r²SCAN misplaces such a shell. At a charge of −1 the extra electrons spread widely from each of the search's usual starting structures that settled in PBEsol, whose conduction band lies too low. So four distorted starting structures were relaxed again at a k-point where that band lies 0.57 eV higher. None gave a settled structure with those electrons localised in the gap. A DX centre isn't ruled out.", "With the Fermi level less than 1.34 eV above the valence-band top its energy is below zero, so it would form until it had pushed the Fermi level back."], "on_the_method": {"known_error": "Twenty donors' levels were 0.15 eV from measured ones on average, but the seven deeper than 0.1 eV were 0.4 off and the worst 1.4; formation energies were 0.5 eV off for Schottky and Frenkel pairs, nearly all in halides, and a like calculation of neutral oxygen vacancies was 0.8 eV off."}}, "run_times": {"this_property": ["Our DFT code, r²SCAN single point (56 atoms, 8 k-points): 30 s on 4 vCPUs (AMD EPYC).", "Our DFT code, HSE06 single point with band energies (56 atoms, 6 k-points, bands at 1 k-point): 3.9 min on 32 vCPUs (AMD EPYC).", "Our DFT code, r²SCAN single point with band energies (56 atoms, 45 k-points, bands at 4 k-points): 21 s on 16 vCPUs (AMD EPYC).", "Our DFT code, r²SCAN DFPT Γ-point phonons, permittivity and Born charges with their ground state (56 atoms, 16 k-points, further k-points of its own for the field's response): 6.5 min on 16 vCPUs (AMD EPYC).", "pydefect, finite-size charge corrections, 11 runs: 2 s each on 4 vCPUs (AMD EPYC), summing to 22 s.", "Its runs, timed or not, include those on the perfect crystal, and any on an element, but not those behind its hull of competing phases."]}}